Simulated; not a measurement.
{"formula": "RbSrSb", "space_group": "Pnma", "property": "effective masses", "method": {"name": "r²SCAN+rVV10 without spin–orbit coupling or phonons, as the bare bands' conductivity masses, averaged over each edge's carriers at 300 K", "program": "The DFT code and BoltzTraP2 26.3.1", "known_error": "We have no test on bands as narrow as its holes', whose masses depend strongly on the functional, and whose real carriers often hop as small polarons, while in our tests the electrons' masses of 12 semiconductors were 8% off HSE06's."}, "notes": ["A carrier's mass is the harmonic mean over directions.", "The distance to the next band is the least at one k-point, among the states within 0.1 eV of the edge.", "Spin–orbit coupling on its heavy atoms can change the masses markedly.", "The remaining notes are on the crystal's structure and ground state.", "The gap in r²SCAN+rVV10 is typically 20 to 30% too narrow, by our tests."], "caution": "The crystal's structure or ground state is in some doubt; see the notes after the results.", "values": {"electron_mass_mₑ": 0.23, "electron_masses_by_direction_mₑ": {"along a": 0.21, "along b": 0.24, "along c": 0.25}, "electron_density_of_states_mass_mₑ": 0.22, "effective_density_of_conduction_states_at_300_K_per_cm3": 2.7e+18, "conduction_bottom_at": "Γ", "distance_to_the_next_conduction_band_eV": 0.26, "hole_mass_mₑ": 4.2, "hole_masses_by_direction_mₑ": {"along a": 4.0, "along c": 4.2, "along b": 4.3}, "hole_density_of_states_mass_mₑ": 6.1, "effective_density_of_valence_states_at_300_K_per_cm3": 3.8e+20, "valence_top_at": "Γ", "distance_to_the_next_valence_band_eV": 0.0}, "structure": {"cell": {"a": 9.311, "b": 5.525, "c": 9.633}, "sites": [["Rb", "4c", 0.0108, 0.25, 0.173], ["Sr", "4c", 0.1494, 0.25, 0.5815], ["Sb", "4c", 0.292, 0.25, 0.8975]], "relaxed_in": "r²SCAN+rVV10", "starting_structure": "a calculated one from the Open Quantum Materials Database"}, "ground_state": {"method": "r²SCAN+rVV10", "program": "dft", "energy_above_hull_meV_per_atom": 0, "magnetic_order": "none"}, "notes_on_the_results": {"notes": ["The remaining notes are on the crystal's structure and ground state.", "Learned potentials relaxed some other structures of this formula and put them higher, and DFT didn't calculate them, so one may still be lower."]}, "run_times": {"this_property": ["r²SCAN+rVV10 single point with band energies, 6 runs (12 atoms, 24 k-points): from 5 s (bands at 28 k-points) to 40 s (bands at 320 k-points) on 16 vCPUs, summing to 1.9 min.", "BoltzTraP2, band interpolation and Boltzmann transport (12 atoms, 10 bands, 549 irreducible k-points): 12 s on 4 vCPUs (Intel Xeon).", "Together these used 30 vCPU-minutes."]}}